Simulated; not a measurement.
{"formula": "HgMnTeO6", "space_group": "P312", "property": "electric field gradients and quadrupole couplings", "method": {"name": "r²SCAN+U (U = 1.7 eV on Mn)", "program": "dft", "known_error": "These runs use the DFT code's usual PAW data, as the ground state did."}, "notes": ["The gradients are for atoms at rest. Vzz is the tensor's principal value of largest size. A coupling is the size of eQVzz/h, for the isotope's tabulated quadrupole moment Q (Stone, IAEA, INDC(NDS)-0833, 2021).", "Spin–orbit coupling is left out, which can move the gradients at and beside Hg and Te. In our tests it moved some heavy elements' by next to nothing, and Bi's in Bi₂Se₃ by over half.", "We haven't compared a gradient at Hg with measurement, so the known error doesn't cover it.", "The gradients are those of the magnetic state, whose order, uneven filling of the orbitals or slight distortion can give a site a gradient or an asymmetry that the structure's symmetry forbids. Where it makes a site's atoms differ, the largest is given. An NQR line leaves out the hyperfine field of that order, which would split it.", "The remaining notes are on the crystal's structure and ground state.", "In our tests on oxides, the gap in r²SCAN with a U missed measured ones by 0.5 eV on average, and was about as often too wide as too narrow.", "r²SCAN+U can choose the wrong magnetic order, or give one to a crystal that really has none."], "values": {"sites": {"Hg": {"Vzz_1e21_V_per_m2": -6.19, "asymmetry": 0.0, "Vzz_axis": "along c", "isotope": "201Hg", "quadrupole_coupling_size_MHz": 58.0, "highest_NQR_line_MHz": 29.0}, "Mn": {"Vzz_1e21_V_per_m2": 1.02, "asymmetry": 0.0, "isotope": "55Mn", "quadrupole_coupling_size_MHz": 8.17, "highest_NQR_line_MHz": 2.45}, "Te": {"Vzz_1e21_V_per_m2": 4.64, "asymmetry": 0.0}, "O": {"Vzz_1e21_V_per_m2": -10.9, "asymmetry": 0.57, "isotope": "17O", "quadrupole_coupling_size_MHz": 6.72, "highest_NQR_line_MHz": 1.91}}}, "structure": {"cell": {"a": 5.083, "c": 4.961}, "sites": [["Hg", "1a", 0, 0, 0], ["Mn", "1d", "1/3", "2/3", 0.5], ["Te", "1f", "2/3", "1/3", 0.5], ["O", "6l", 0.0038, 0.3755, 0.7126]], "relaxed_in": "r²SCAN+U (U = 1.7 eV on Mn)", "starting_structure": "a calculated one from the Alexandria database"}, "ground_state": {"method": "r²SCAN+U", "program": "dft", "energy_above_hull_meV_per_atom": 0, "magnetic_order": "ferromagnetic"}, "run_times": {"this_property": ["r²SCAN+U single point with electric field gradients (9 atoms, 8×8×8 k-mesh, spin-polarised): 45 s on 4 vCPUs (Intel Xeon)."]}}